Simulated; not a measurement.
{"formula": "Bi2Ge3O9", "space_group": "P6_3/m", "property": "relaxed structure and ground state", "method": {"name": "BLYP", "program": "dft", "in_general": "The crystal is relaxed with density functional theory in a plane-wave PAW code, using BLYP, a GGA functional, with spin. DFT starts from a learned potential's guess (PET-MAD or PET-OMat) where that lies near the starting structure, and from the starting structure too where the guess goes far. A few collinear magnetic orders are tried wherever a moment survives, and the relaxation keeps the starting symmetry unless such an order lowers it. All this is at 0 K, for perfectly ordered crystals, without zero-point energy, spin–orbit coupling, a Hubbard U or long-range dispersion forces.", "caveats": ["Spin–orbit coupling, which is left out, may narrow this gap. In our tests on 266 insulators with bismuth, pooled over methods from PBE and r²SCAN to hybrids and G₀W₀, it took 0.45 eV off the gap in the median, and up to 1.7."]}, "structure": {"cell": {"a": 7.206, "c": 10.407}, "sites": [["Bi", "4f", "1/3", "2/3", 0.0099], ["Ge", "6h", 0.2855, 0.0657, 0.25], ["O", "6h", 0.0593, 0.7975, 0.25], ["O", "12i", 0.0728, 0.6493, 0.6076]], "relaxed_in": "BLYP", "starting_structure": "a measured one from the Crystallography Open Database", "before_relaxation": {"space_group": "P6_3/m", "cell": {"a": 7.006, "c": 9.786}, "sites": [["Bi", "4f", "1/3", "2/3", 0.0264], ["Ge", "6h", 0.2917, 0.0778, 0.25], ["O", "6h", 0.07, 0.803, 0.25], ["O", "12i", 0.082, 0.651, 0.605]]}}, "values": {"volume_Å3_per_atom": 16.71, "density_g_per_cm3": 5.53, "formation_energy_eV_per_atom": -1.511, "band_gap_eV": 3.05, "least_direct_gap_eV": 3.05, "magnetic_order": "none"}, "measured": ["Measured at an unlisted temperature: a = 7.006 Å and c = 9.786 Å (Zeitschrift für Kristallographie, 1979; COD 9008278). The relaxed volume is 12.5% larger. In the measured cell, the relaxed fractional coordinates put every atom within 0.17 Å of its measured place."], "notes_on_the_results": {"notes": ["Relaxed Bi₂Ge₃O₉: space group P6_3/m, 28 atoms in the primitive cell, 16.71 Å³ per atom, 5.53 g/cm³", "Neighbours: Bi has 6 O (3 at 2.19 and 3 at 2.85 Å) [BiO₃ trigonal pyramid]. Ge has 4 O (2 at 1.77, 1 at 1.79 and 1 at 1.80 Å) [GeO₄ tetrahedron, angles 103 to 114°]. O1 has 2 Ge at 1.79 and 1.80 Å (128° apart). O2 has 1 Ge at 1.77 Å and 2 Bi at 2.19 and 2.85 Å. The shortest Ge–Ge distance is 3.23 Å and Bi–Ge 3.64 Å.", "The strongest bonds, judged by their lengths, form layers, and the shortest contact between those is Bi–O at 2.85 Å.", "Formation energy: −1.511 eV per atom, from rhombohedral Bi (space group R-3m), Ge (space group Fd-3m) and O₂ molecules.", "Magnetism: no moments survive from a start with parallel spins.", "Band gap (BLYP): 3.05 eV, direct, at Γ. Spin–orbit coupling, which is left out, may narrow this gap. In our tests on 266 insulators with bismuth, pooled over methods from PBE and r²SCAN to hybrids and G₀W₀, it took 0.45 eV off the gap in the median, and up to 1.7."]}, "run_times": {"this_calculation": ["BLYP single point (28 atoms, 48 k-points, spin-polarised): 14 s on 4 vCPUs (AMD EPYC).", "BLYP relaxation, 2 runs (28 atoms): 6 s (100 k-points, 2 steps) and 11 s (48 k-points, 9 steps) on 16 vCPUs (AMD EPYC).", "BLYP single point with band energies (28 atoms, 48 k-points, bands at 24 k-points): 11 s on 16 vCPUs (AMD EPYC).", "BLYP single point with band energies (28 atoms, 48 k-points, bands at 3 k-points): 11 s on 4 vCPUs (AMD EPYC).", "Together these used 9.1 vCPU-minutes."]}}